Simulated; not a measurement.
{"formula": "Rb2ThBr2Cl4", "space_group": "I4/mmm", "property": "relaxed structure and formation energy", "method": {"name": "r²SCAN+rVV10", "program": "our DFT code"}, "notes": ["A learned potential took the relaxation's first steps, and DFT finished it. No distortion of lower symmetry was looked for, except any that an order of spins or orbitals brings, so the crystal may be unstable against one.", "The values with spin–orbit coupling rest on a further run, with no atom moved. All the others leave it out. In our tests on ThN and ThTe, the coupling raised the formation energy by 0.01 eV per atom in our DFT code, but by 0.06 and 0.03 in VASP.", "The hull is built from a list of measured and predicted phases of these elements, in the same method. Most of those were relaxed by a learned potential and then loosely by DFT, which in a few left the potential's cell as it was.", "In our tests the cohesive energies of Th to Cm missed by up to 1 eV per atom.", "The formation energy is relative to bcc Rb, fcc Th, solid Br₂ and Cl₂ molecules.", "Our list of phases has no other structure of this formula, so none was compared.", "Thorium has no stable isotope, so this crystal is radioactive.", "The gap of a halide in r²SCAN+rVV10 is typically 25 to 35% too narrow, by our tests.", "With spin–orbit coupling a gap in r²SCAN+rVV10 is usually too narrow, so it needn't be nearer the real one than the gap without."], "values": {"formation_energy_eV_per_atom": -2.316, "energy_above_hull_meV_per_atom": 55, "cohesive_energy_eV_per_atom": 4.12, "band_gap_eV": 4.84, "gap_is_direct": true, "least_direct_gap_eV": 4.84, "density_g_per_cm3": 3.91, "volume_Å3_per_atom": 33.29, "magnetic_order": "none", "formation_energy_with_spin_orbit_eV_per_atom": -2.316, "band_gap_with_spin_orbit_eV": 4.73, "least_direct_gap_with_spin_orbit_eV": 4.73, "dimensions_of_bonding": 3, "is_polar": false, "nearest_neighbours_Å": {"Th–Cl": 2.66, "Th–Br": 2.84, "Rb–Br": 3.72}, "neighbours": {"Rb": "4 Br at 3.72 Å and 8 Cl at 3.78 Å [RbBr₄Cl₈ cuboctahedron]", "Th": "4 Cl at 2.66 Å and 2 Br at 2.84 Å [ThCl₄Br₂ octahedron]", "Br": "1 Th at 2.84 Å and 4 Rb at 3.72 Å", "Cl": "1 Th at 2.66 Å and 4 Rb at 3.78 Å"}, "lowest_mixture_of_other_formulas": [{"formula": "Rb2ThCl6", "space_group": "C2/c", "share_of_atoms": 0.667, "formation_energy_eV_per_atom": -2.536, "structure_is_by_analogy": true}, {"formula": "Rb2ThBr6", "space_group": "C2/c", "share_of_atoms": 0.333, "formation_energy_eV_per_atom": -2.041, "structure_is_from": "our own calculations"}], "energy_above_that_mixture_meV_per_atom": 55}, "structure": {"cell": {"a": 7.426, "c": 10.864}, "sites": [["Rb", "4d", 0, 0.5, 0.25], ["Th", "2a", 0, 0, 0], ["Br", "4e", 0, 0, 0.2615], ["Cl", "8h", 0.2536, 0.2536, 0]], "relaxed_in": "r²SCAN+rVV10", "before_relaxation": {"source": "a calculated one from the Alexandria database", "space_group": "I4/mmm", "cell": {"a": 7.731, "c": 11.235}, "sites": [["Rb", "4d", 0, 0.5, 0.25], ["Th", "2a", 0, 0, 0], ["Br", "4e", 0, 0, 0.255], ["Cl", "8h", 0.2447, 0.2447, 0]]}}, "notes_on_the_results": {"notes": ["No moments survive from a start with parallel spins.", "The band gap is direct, at Γ."], "on_the_method": {"known_error": "On compounds with a large volume per atom in our tests, it missed measured formation enthalpies by 0.06 eV per atom and volumes by 1.7% on average. Its competing phases and elements may have used any of our builds. Put on one zero, their energies agreed within 0.13 meV per atom in nine of ten, but about one magnetic run in fifty ended in another state."}}, "run_times": {"relaxation_and_ground_state": ["The learned potential PET-MAD, first guess at the structure, which DFT may not use (9 atoms): 16 s on 4 vCPUs (AMD EPYC).", "Our DFT code, r²SCAN+rVV10 single point, 3 runs (9 atoms): from 8 s (3×3×3 k-mesh) to 17 s (3×3×3 k-mesh, spin-polarised) on 4 vCPUs (Intel Xeon), summing to 36 s.", "Our DFT code, r²SCAN+rVV10 relaxation (9 atoms, 3×3×3 k-mesh, 5 steps): 19 s on 4 vCPUs (Intel Xeon).", "Our DFT code, r²SCAN+rVV10 single point with band energies, 2 runs (9 atoms, 3×3×3 k-mesh): 11 s (bands at 3 k-points) and 23 s (bands at 42 k-points) on 4 vCPUs (Intel Xeon).", "Our DFT code, r²SCAN+rVV10+SOC single point with band energies, 2 runs (9 atoms, 3×3×3 k-mesh): 6 s (bands at 8 k-points) and 9 s (with a search for the band edges over many further k-points) on 16 vCPUs (Intel Xeon).", "Together these used 11 vCPU-minutes."]}}